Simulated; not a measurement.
{"formula": "SrGa2As2O7", "space_group": "R32", "property": "point defect", "of": {"defect": "F on O's site", "site": ["O", "3b", 0, 0, 0.5]}, "method": {"name": "HSE06 supercell at one k-point, with the atoms held where r²SCAN left them after a search in PBEsol, and corrected for its size", "program": "VASP 6.6.1, with our DFT code for the band gap and the permittivities, and pydefect 0.10.1 for the correction"}, "notes": ["Charges from +1 to −1 were calculated, in a supercell of 48 atoms whose images lie 10.1 Å apart. There, at one mean-value k-point, away from Γ, VASP relaxed eleven defect structures with PBEsol, and then, with r²SCAN, the best at each charge that the defect held. A relaxation stops, often at its first step in the second functional, once it is predicted to gain under 4 meV more in the first or 8 meV in the second, and that gain is counted. One that runs out of steps may have up to 50 meV left. The size correction (after Kumagai and Oba) uses a static permittivity of 5.5 to 11.3 by axis. Of two sites it is on the one that is lowest at a charge of +1, by 0.14 eV in PBEsol. Its other charges were started only there, and on another site its levels may differ.", "The remaining notes are on the crystal's structure and ground state.", "The gap in r²SCAN is typically 20 to 30% too narrow, by our tests."], "caution": "Some of these results are doubtful; see the notes after them.", "structure": {"cell": {"a": 5.26, "c": 24.33}, "sites": [["Sr", "3a", 0, 0, 0], ["Ga", "6c", 0, 0, 0.4275], ["As", "6c", 0, 0, 0.231], ["O", "3b", 0, 0, 0.5], ["O", "18f", 0.0209, 0.4006, 0.9353]], "relaxed_in": "r²SCAN", "starting_structure": "a calculated one from the Open Quantum Materials Database"}, "values": {"host_band_gap_eV": 5.38, "stable_charges": [1, -1], "transition_levels": [{"charges": "+1/-1", "above_valence_band_eV": 3.4, "below_conduction_band_eV": 1.98}]}, "ground_state": {"method": "r²SCAN", "program": "our DFT code", "energy_above_hull_meV_per_atom": 10, "magnetic_order": "none"}, "notes_on_the_results": {"notes": ["The perfect crystal gains by a distortion that a defect or a carrier set off in another calculation, so it is probably unstable at 0 K, and these numbers are for the undistorted form.", "VASP then ran HSE06 on three of the defect's structures and on the perfect cell, with the atoms held. Those are the states that were stable in r²SCAN or might become so, and the hybrid hasn't tested any other charge. The valence-band top is the perfect cell's highest level, moved by r²SCAN's step from its k-point to the true top, and the gap of 5.4 eV is HSE06's by our DFT code.", "As the Fermi level rises through the gap, the defect's charge goes from +1 to −1. (+1/−1) lies 3.40 eV above the valence-band top and 1.98 eV below the conduction-band bottom. It takes more than one electron at once (negative U), and there the charge 0 lies 0.82 eV higher.", "Counting from the valence-band top, the study from r²SCAN's energies, in the same gap, has (+1/−1) at 3.23 eV.", "At a charge of +1, it has 2 Ga at 1.90 Å, where O had 2 Ga at 1.76 Å. At a charge of −1, it has 2 Ga at 2.16 to 2.58 Å, 2 As at 2.27 to 2.40 Å and 1 O at 2.62 Å, where O had 2 Ga at 1.76 Å, and lies 2.0 Å off the site.", "At a charge of −1 at least one starting structure didn't settle, or rearranged the whole cell, and is left out.", "At a charge of −1 it has moved so far that it is really an interstitial beside a vacancy. Only the nearest neighbours are listed, so longer bonds may be left out.", "HSE06 often makes so wide a gap too narrow, by a few tenths of an eV or, in the widest, by over 2 eV, so levels may lie further from one edge or both than is given, and one just inside the true gap may be missed."], "on_the_method": {"known_error": "Twenty donors' levels were 0.13 eV from measured ones on average, but the eight deeper than 0.1 eV were 0.3 off and the worst 1.2."}}, "run_times": {"this_property": ["Our DFT code, r²SCAN single point (12 atoms, 49 k-points): 8 s on 4 vCPUs (AMD EPYC).", "Our DFT code, HSE06 single point with band energies (12 atoms, 36 k-points, bands at 2 k-points): 37 s on 16 vCPUs (AMD EPYC).", "Our DFT code, r²SCAN single point with band energies (12 atoms, 108 k-points, bands at 4 k-points): 11 s on 4 vCPUs (AMD EPYC).", "Our DFT code, r²SCAN DFPT Γ-point phonons, permittivity and Born charges with their ground state (12 atoms, 49 k-points, further k-points of its own for the field's response): 16 s on 16 vCPUs (AMD EPYC).", "pydefect, finite-size charge corrections, 11 runs: 3 s each on 4 vCPUs (AMD EPYC), summing to 33 s.", "Its runs, timed or not, include those on the perfect crystal, and the semilocal search for the defect's structures."]}}